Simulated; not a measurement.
{"material": "amorphous SiO₂/largely crystalline HfO₂ with an oxide layer of 50% B and 50% Bi", "family": "dipole layers between amorphous silica and largely crystalline hafnia", "design": {"dopant": "Bi", "codopant": "B", "share": 50}, "added_cations_1e14_per_cm2": {"B": 3.63, "Bi": 3.63}, "method": "Learned potentials made this structure. NEP89 quenched the two films, and PET-MAD relaxed them, and then, with every mass set to 25 u, melted the middle of the stack at 5000 K, held it at 3200 K for 4.5 ps, cooled it to 1400 K in 9 ps and then to 100 K, and relaxed it. r²SCAN at 500 eV (PAW, Γ point, dipole correction) then relaxed it for up to 12 steps, towards 0.12 eV/Å. Atoms tagged 0 stayed where the potentials put them, and those tagged 2 moved as one body. The undoped stacks' and crystalline oxides' values were calculated beforehand in the DFT code, with the same PAW files. A threshold shift is the vacuum step of a blank, which is the same stack with a layer of HfO₂, less this stack's.", "check_against_measurements": "This method missed its check: for six elements, differences between mean shifts were 0.32 V off, where 0.25 was allowed and predicting no change gives 0.44. That supports a large change's direction, and not its size. The other quantities are unchecked. No measured shift was compared for B. No measured shift was compared for Bi.", "limits": "There is no silicon channel, gate metal or fixed charge, and the layer was put at the interface by hand. The potentials have no explicit long-range electrostatics. PET-MAD's energies favour large dipoles more than r²SCAN's do, so it probably exaggerates differences between layers. The slab's free faces can set its gap. The melt's height is fixed by an assumed volume for each oxide, which the added thickness mostly repeats.", "note": "This is one small glass. Its step scatters from glass to glass by 0.6 to 1.2 V, depending on the layer, so only the mean of many is a prediction. A state's shares are as the DFT code divides it among the atoms, and another division would give other shares.", "zero_of_the_shifts": "The blank only adds HfO₂ to HfO₂, which should shift nothing, yet its vacuum step lies 0.26 ± 0.05 V from that of the stack with no layer, for an unknown cause. So the zero of these shifts is unsure by about that much, and those from the blank were mostly more negative than the measured ones.", "threshold_shift_of_all_cells_V": {"mean": -0.601, "standard_error": 0.066, "cells": 128, "mean_from_the_stack_with_no_layer": -0.336}, "r2SCAN": {"vacuum_step_hafnia_less_silica_eV": -0.06, "slab_gap_eV": 1.388, "highest_filled_state_shares": {"O": 0.8, "Si": 0.0, "Hf": 0.06, "Bi": 0.13, "B": 0.0}, "lowest_empty_state_shares": {"O": 0.39, "Si": 0.01, "Hf": 0.01, "Bi": 0.57, "B": 0.02}, "threshold_shift_V": -1.484, "largest_force_left_eV_per_angstrom": 0.098, "dopants": {"B": {"effective_coordination_number": 2.99, "oxygen_bond_angstrom": 1.372, "share_of_its_oxygens_on_Si": 0.5, "share_of_its_oxygens_on_Hf": 0.42}, "Bi": {"effective_coordination_number": 3.18, "oxygen_bond_angstrom": 2.166, "share_of_its_oxygens_on_Si": 0.29, "share_of_its_oxygens_on_Hf": 0.71}}, "Si_O_Si_bridges": 43, "oxygens_on_one_Si": 11, "O_O_bonds": 0}, "structure_from_the_learned_potentials": {"cell_angstrom": [10.5, 10.5, 29.0], "elements": "O Si Si Si O O O Si O O O O O O O Si O O Si Si O O Si O O Si O O Si O Si O Si O Si O O O Si O O O O O Si Si O O O Si O O O O Si O O Si O O O O O Si O Si O Si Si Si O O O O O Hf O Hf O O Hf Hf Hf Hf Hf O O O Hf O O O O Hf O Hf O O O O O O O O O O O O O Hf O Hf Hf O Hf Hf O O O O Hf Hf O O O Hf O O Hf O Hf Hf Hf O O O Hf O O O O Hf O O Bi B Bi O O O Bi B B O O O B O O O Bi O O O", "tags": "11101010011010101100010010001110100001111110111101101010100001010011101011112111111121212122222122121222122212212221111121112221112222112212212111111111111111111111", "positions_angstrom": [[0.186, 10.106, 11.807], [7.302, 9.587, 10.255], [3.72, 5.316, 12.152], [6.634, 8.382, 7.389], [5.291, 1.058, 13.328], [3.826, 2.789, 8.704], [8.751, 10.266, 10.181], [9.465, 2.589, 8.157], [0.504, 2.255, 7.693], [10.065, 7.677, 10.962], [3.413, 8.021, 13.946], [0.215, 10.23, 7.651], [7.403, 8.152, 11.003], [9.564, 5.928, 5.97], [6.268, 0.124, 10.975], [0.152, 10.073, 6.015], [1.914, 3.206, 10.563], [8.599, 5.846, 9.82], [8.408, 1.641, 5.72], [4.251, 2.934, 7.165], [5.741, 6.997, 7.391], [4.064, 9.601, 11.98], [5.97, 5.375, 7.312], [7.142, 5.053, 6.248], [6.436, 6.004, 11.239], [5.689, 0.572, 5.982], [8.088, 7.968, 6.846], [10.138, 7.206, 8.28], [9.926, 0.829, 10.624], [8.718, 9.044, 13.058], [7.246, 5.061, 10.159], [8.391, 1.663, 7.355], [3.528, 2.949, 10.287], [6.766, 9.087, 8.832], [2.854, 0.858, 6.028], [1.548, 0.157, 5.356], [4.211, 0.313, 5.312], [0.938, 0.762, 9.866], [10.007, 6.599, 9.752], [10.187, 4.211, 11.917], [4.196, 4.273, 10.984], [2.06, 5.102, 12.302], [0.747, 5.551, 9.973], [4.683, 4.481, 6.865], [10.092, 8.658, 12.242], [4.281, 8.082, 12.57], [2.933, 5.373, 17.763], [9.399, 2.204, 9.707], [3.076, 2.492, 6.103], [5.662, 0.461, 14.835], [0.516, 7.923, 13.38], [6.43, 4.784, 8.748], [10.038, 0.317, 14.624], [9.149, 4.119, 7.761], [8.857, 3.257, 12.038], [2.651, 0.53, 7.638], [3.748, 6.871, 11.632], [9.586, 7.378, 6.747], [9.504, 0.503, 5.322], [8.792, 3.213, 5.322], [6.974, 1.133, 5.132], [4.031, 1.614, 11.082], [6.045, 9.573, 6.477], [4.947, 0.487, 11.832], [5.433, 1.809, 7.019], [8.686, 4.574, 6.267], [9.497, 1.735, 12.023], [8.671, 9.788, 14.512], [1.077, 4.484, 11.128], [1.196, 0.878, 8.272], [1.009, 2.625, 14.595], [10.424, 8.464, 5.85], [8.408, 2.543, 20.131], [4.974, 2.574, 20.045], [0.096, 2.912, 18.027], [6.495, 4.045, 19.811], [10.226, 1.243, 22.053], [1.606, 1.231, 18.792], [4.864, 8.004, 20.265], [1.487, 7.703, 20.113], [8.304, 1.134, 18.593], [10.249, 9.23, 19.765], [1.292, 6.59, 18.318], [3.232, 8.891, 19.682], [6.726, 5.022, 23.442], [9.17, 8.765, 15.657], [4.978, 8.974, 23.806], [8.58, 9.632, 18.521], [4.978, 7.606, 22.336], [1.671, 10.204, 20.064], [3.222, 3.772, 21.856], [6.726, 6.49, 22.047], [10.23, 3.771, 21.859], [10.226, 5.02, 23.444], [3.224, 1.242, 22.05], [4.887, 1.522, 18.098], [4.973, 3.725, 23.806], [1.479, 8.971, 23.808], [7.67, 3.722, 11.009], [10.225, 6.49, 22.051], [3.572, 0.086, 18.477], [1.478, 3.724, 23.818], [1.475, 0.913, 23.868], [8.476, 0.917, 23.867], [5.349, 1.471, 16.053], [8.472, 6.169, 23.865], [6.733, 3.769, 21.858], [4.977, 0.915, 23.86], [1.481, 2.652, 20.245], [4.977, 2.356, 22.335], [6.734, 9.019, 21.853], [10.296, 2.211, 16.178], [1.475, 7.605, 22.333], [1.475, 6.167, 23.865], [8.477, 7.608, 22.334], [10.201, 4.02, 19.688], [4.891, 5.161, 19.733], [10.171, 5.51, 17.916], [8.318, 4.944, 19.441], [1.41, 5.134, 19.807], [10.226, 10.268, 23.439], [0.55, 9.211, 16.127], [6.415, 0.56, 18.795], [0.904, 0.613, 16.903], [3.228, 6.491, 22.051], [6.728, 10.271, 23.438], [10.228, 9.02, 21.852], [3.132, 2.679, 18.184], [8.201, 5.091, 17.363], [8.729, 7.775, 20.231], [1.475, 2.358, 22.342], [8.478, 2.36, 22.34], [3.225, 10.267, 23.437], [8.481, 3.725, 23.817], [4.356, 5.1, 13.599], [9.294, 4.166, 15.599], [3.225, 5.02, 23.442], [6.73, 1.242, 22.048], [4.648, 9.691, 15.007], [4.978, 6.168, 23.868], [8.48, 8.974, 23.809], [3.21, 4.076, 19.675], [3.225, 9.019, 21.851], [3.265, 7.646, 17.967], [1.301, 0.957, 13.428], [3.742, 6.46, 17.417], [0.799, 6.108, 14.366], [1.261, 7.19, 16.025], [5.865, 7.791, 12.725], [7.111, 4.768, 15.292], [4.99, 4.472, 15.568], [3.426, 9.196, 14.686], [6.589, 7.302, 11.656], [0.51, 8.535, 17.982], [6.628, 3.658, 17.828], [7.479, 6.804, 17.446], [8.198, 4.111, 14.748], [4.729, 6.351, 16.496], [8.226, 3.508, 13.526], [2.227, 9.823, 14.938], [7.027, 8.231, 19.015], [8.525, 1.603, 16.688], [10.151, 0.705, 19.339], [7.213, 10.446, 14.73]]}, "structure_after_r2SCAN": {"cell_angstrom": [10.5, 10.5, 29.0], "elements": "O Si Si Si O O O Si O O O O O O O Si O O Si Si O O Si O O Si O O Si O Si O Si O Si O O O Si O O O O O Si Si O O O Si O O O O Si O O Si O O O O O Si O Si O Si Si Si O O O O O Hf O Hf O O Hf Hf Hf Hf Hf O O O Hf O O O O Hf O Hf O O O O O O O O O O O O O Hf O Hf Hf O Hf Hf O O O O Hf Hf O O O Hf O O Hf O Hf Hf Hf O O O Hf O O O O Hf O O Bi B Bi O O O Bi B B O O O B O O O Bi O O O", "tags": "11101010011010101100010010001110100001111110111101101010100001010011101011112111111121212122222122121222122212212221111121112221112222112212212111111111111111111111", "positions_angstrom": [[0.219, 10.058, 11.738], [7.327, 9.556, 10.248], [3.724, 5.274, 12.123], [6.634, 8.382, 7.389], [5.242, 1.017, 13.227], [3.826, 2.789, 8.704], [8.779, 10.215, 10.134], [9.465, 2.589, 8.157], [0.504, 2.255, 7.693], [10.101, 7.607, 10.949], [3.447, 7.997, 13.868], [0.215, 10.23, 7.651], [7.417, 8.102, 10.956], [9.564, 5.928, 5.97], [6.304, 0.108, 10.946], [0.152, 10.073, 6.015], [1.919, 3.16, 10.534], [8.619, 5.801, 9.808], [8.408, 1.641, 5.72], [4.251, 2.934, 7.165], [5.741, 6.997, 7.391], [4.087, 9.526, 11.861], [5.97, 5.375, 7.312], [7.142, 5.053, 6.248], [6.473, 5.952, 11.243], [5.689, 0.572, 5.982], [8.088, 7.968, 6.846], [10.138, 7.206, 8.28], [9.943, 0.775, 10.598], [8.719, 9.042, 12.945], [7.264, 5.024, 10.147], [8.391, 1.663, 7.355], [3.53, 2.906, 10.279], [6.766, 9.087, 8.832], [2.854, 0.858, 6.028], [1.548, 0.157, 5.356], [4.211, 0.313, 5.312], [0.96, 0.755, 9.858], [10.026, 6.55, 9.73], [10.187, 4.173, 11.823], [4.219, 4.198, 10.991], [2.057, 5.097, 12.218], [0.769, 5.502, 9.89], [4.683, 4.481, 6.865], [10.115, 8.623, 12.198], [4.302, 8.026, 12.493], [3.015, 5.428, 17.537], [9.405, 2.165, 9.691], [3.076, 2.492, 6.103], [5.683, 0.452, 14.716], [0.507, 7.917, 13.372], [6.43, 4.784, 8.748], [10.076, 0.326, 14.449], [9.149, 4.119, 7.761], [8.874, 3.2, 11.956], [2.651, 0.53, 7.638], [3.786, 6.812, 11.555], [9.586, 7.378, 6.747], [9.504, 0.503, 5.322], [8.792, 3.213, 5.322], [6.974, 1.133, 5.132], [4.0, 1.527, 10.998], [6.045, 9.573, 6.477], [4.938, 0.424, 11.744], [5.433, 1.809, 7.019], [8.686, 4.574, 6.267], [9.509, 1.678, 11.978], [8.694, 9.818, 14.383], [1.087, 4.45, 11.065], [1.196, 0.878, 8.272], [1.032, 2.668, 14.35], [10.424, 8.464, 5.85], [8.47, 2.613, 19.863], [5.038, 2.63, 19.8], [0.198, 2.986, 17.778], [6.54, 4.127, 19.581], [10.285, 1.29, 21.802], [1.658, 1.279, 18.559], [4.919, 8.039, 20.01], [1.546, 7.749, 19.883], [8.38, 1.203, 18.348], [10.297, 9.294, 19.53], [1.362, 6.632, 18.106], [3.284, 8.931, 19.463], [6.785, 5.069, 23.19], [9.192, 8.8, 15.525], [5.037, 9.021, 23.555], [8.658, 9.714, 18.257], [5.037, 7.653, 22.085], [1.715, 10.252, 19.821], [3.281, 3.818, 21.605], [6.785, 6.537, 21.796], [10.289, 3.818, 21.608], [10.285, 5.067, 23.193], [3.283, 1.289, 21.799], [4.922, 1.548, 17.921], [5.032, 3.772, 23.555], [1.538, 9.018, 23.556], [7.668, 3.657, 10.943], [10.284, 6.537, 21.8], [3.632, 0.121, 18.267], [1.537, 3.771, 23.567], [1.534, 0.96, 23.617], [8.535, 0.964, 23.616], [5.378, 1.499, 15.89], [8.532, 6.216, 23.614], [6.792, 3.816, 21.607], [5.036, 0.962, 23.609], [1.545, 2.701, 19.998], [5.036, 2.403, 22.084], [6.793, 9.066, 21.602], [10.354, 2.278, 15.962], [1.535, 7.652, 22.082], [1.534, 6.214, 23.614], [8.536, 7.654, 22.082], [10.252, 4.077, 19.455], [4.931, 5.216, 19.527], [10.23, 5.58, 17.709], [8.361, 5.015, 19.211], [1.472, 5.175, 19.579], [10.285, 10.314, 23.188], [0.587, 9.236, 15.929], [6.497, 0.638, 18.584], [0.931, 0.659, 16.672], [3.287, 6.538, 21.8], [6.788, 10.318, 23.186], [10.287, 9.067, 21.601], [3.196, 2.73, 17.945], [8.26, 5.241, 17.158], [8.761, 7.855, 19.974], [1.534, 2.405, 22.091], [8.537, 2.407, 22.089], [3.284, 10.314, 23.186], [8.54, 3.772, 23.566], [4.302, 5.072, 13.58], [9.392, 4.312, 15.388], [3.284, 5.066, 23.191], [6.789, 1.288, 21.797], [4.714, 9.654, 14.933], [5.037, 6.214, 23.617], [8.539, 9.021, 23.558], [3.258, 4.123, 19.456], [3.284, 9.066, 21.6], [3.316, 7.714, 17.728], [1.39, 0.948, 13.28], [3.821, 6.531, 17.211], [0.811, 6.05, 14.282], [1.326, 7.196, 15.866], [5.884, 7.757, 12.684], [7.182, 4.864, 15.093], [5.099, 4.479, 15.559], [3.488, 9.184, 14.581], [6.609, 7.262, 11.627], [0.581, 8.583, 17.768], [6.625, 3.839, 17.556], [7.575, 6.955, 17.214], [8.256, 4.178, 14.591], [4.84, 6.418, 16.334], [8.253, 3.452, 13.44], [2.303, 9.848, 14.789], [7.061, 8.366, 18.788], [8.566, 1.73, 16.448], [10.215, 0.781, 19.116], [7.241, 10.484, 14.588]]}, "run_times": ["melt and quench of 2 cells with the learned potential PET-MAD, 64 runs (164 atoms): 2,165 to 8,249 s each on 4 vCPUs (AMD EPYC, Intel Xeon).", "r²SCAN relaxation, 128 runs (164 atoms): 113 to 926 s each on 16 vCPUs (AMD EPYC, Intel Xeon).", "HSE06 single point, 4 runs (164 atoms): 850 to 1,168 s each on 16 vCPUs (Intel Xeon)."]}